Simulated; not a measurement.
{"reaction": "CoCp(C2H4)(CO) → CoCp(CO) + C2H4", "what": "Loss of C2H4 from carbonyl(cyclopentadienyl)(ethylene)cobalt as a neutral molecule, in the gas", "ligands": {"Cp": "cyclopentadienyl", "C2H4": "ethylene", "CO": "carbonyl"}, "about": "Each species is calculated as one uncharged molecule in vacuum, in its lowest form found, whatever its form in a real solid, liquid or vapour. Molecules are chosen to fill series, and some have never been made.", "series": ["Loss of C2H4 from MCp(C2H4)(CO) as a neutral molecule, in the gas", "Loss of L from CoCp(CO)L as a neutral molecule, in the gas"], "method": {"program": "Our DFT code, in Gaussian basis sets, with all electrons and scalar relativity (X2C).", "structures": "Shapes, conformers and spins were searched with the learned potential OrbMol-v2. The lowest few of each spin were then relaxed in PBE0-D3(BJ), which also gave the harmonic vibrations. That used x2c-TZVPPall on C and H, and the energies' basis on other atoms.", "energies": "Single points on those structures, each with a search for lower electronic states, in x2c-TZVPPall (quadruple zeta from K on) with added diffuse functions, and with no counterpoise correction. Open shells are unrestricted, and so is a singlet where that lowers it. Each species has the spin that is lowest in ωB97M-V, which is the main method. ωB97M(2) is a double hybrid. Its second-order term can fail badly for a partly filled d shell, above all in the first row.", "CCSD(T)": "On restricted Hartree–Fock orbitals, in x2c-TZVPPall, plus MP2's change on going to x2c-QZVPPall with added diffuse functions. Hf to Hg instead have cc-pwCVTZ-PP and cc-pwCVQZ-PP, with core potentials. The valence is correlated, with any shells just under it, and the rest is frozen. It isn't extrapolated to a complete basis.", "ωB97M-V in PySCF": "A repeat in a second code, PySCF, on the same structures, in def2-TZVPPD, which has core potentials beyond Kr and otherwise no relativity.", "thermal_terms": "An ideal gas at 1 bar, of rigid rotors with PBE0-D3(BJ)'s unscaled harmonic vibrations. The entropy of modes under about 100 cm⁻¹ is damped by Grimme's formula. Only one conformer counts, so entropies and free energies of floppy molecules are rough. All the methods share these terms, and the spin–orbit shift.", "charges_and_bond_orders": "Intrinsic charges and spin populations come from our DFT code's own form of intrinsic atomic orbitals, and bond orders are Wiberg–Mayer indices in similar orbitals.", "spin_orbit_coupling": "Only degenerate radicals' first-order lowering is counted, from their PBE0 orbitals, or for a free atom from our DFT code's built-in PBE atom."}, "check_against_measurements": "On 25 measured binding enthalpies of neutral ligands (mostly CO on transition metals, and amines and ethers on group 13), ωB97M-V is off by a mean of 13 kJ/mol (12%), and misses the marks that were set beforehand. Its changes between like molecules are 52% off, and 23 of the 27 clear ones have the right sign. The other methods' mean errors are PBE0-D3(BJ) 14% (a miss), r²SCAN-D4 17% (a miss), ωB97M(2) 27% (a miss), CCSD(T) 9.9% on 18. CCSD(T)'s leaves out 2 cases with a free Cu atom or opposed spins, withheld by a rule made after this check showed that such values can be far off.", "check_of_the_search": "Of 139 random reactions that were searched again, with 2.5 times the effort and other random starts, 0 of 263 species and 2 of 32 saddles came out over 4 kJ/mol lower. The largest fall in a barrier was 41 kJ/mol (13%). The reaction enthalpies moved by a mean of 0.1 kJ/mol (0.04%). That leaves out 1 whose repeat hadn't ended.", "doubts": ["Some of these results are doubtful; see the notes after them."], "products_less_reactants": {"enthalpy_at_298_K_kJ_per_mol": {"ωB97M-V": 84.3, "PBE0-D3(BJ)": 91.0, "r²SCAN-D4": 139.0, "ωB97M(2)": 255.0, "CCSD(T)": 149.0, "ωB97M-V in PySCF": 74.9}, "agreement": "The 6 values agree on its sign. They span 180 kJ/mol, or 214% of ωB97M-V's.", "its_parts_kJ_per_mol": {"ωB97M-V electronic energy": 93.5, "spin–orbit shift": 0.0, "PBE0-D3(BJ) zero-point energy": -13.8, "heating to 298 K": 4.6}, "PBE0-D3(BJ)_entropy_at_298_K_J_per_mol_K": 186, "ωB97M-V_Gibbs_energy_at_1_bar_kJ_per_mol": {"298 K": 29, "500 K": -9, "700 K": -46}, "D3(BJ)_dispersion's_part_of_PBE0's_value_kJ_per_mol": 15.3}, "the_broken_bond_in_PBE0-D3(BJ)": {"ligand": "C2H4", "binds": "by 2 of its 2 possible donor atoms", "distances_Å": {"Co–C": [1.991, 1.991]}, "sum_of_those_bonds'_orders": 1.05, "ligand's_intrinsic_charge_e": -0.24, "ligand's_Bader_charge_e": -0.19, "electronic_energy_to_part_the_unrelaxed_fragments_kJ_per_mol": 169, "their_relaxation_afterwards_kJ_per_mol": {"the rest": -21, "the ligand": -47}}, "ceilings_on_the_rate": {"method": "A rough ceiling, as no path was searched: the equilibrium constant, times the rate at which the two products would rejoin if every collision of hard spheres 5 Å across did so, and at most kT/h. A barrier to rejoining, a change of spin or the need to line up makes the real rate lower, perhaps by powers of ten. It's the forward rate alone, in the high-pressure limit, so a small molecule at a reactor's pressure can be far slower, and a surface far faster. The rates aren't checked against measurements, and an error of 10 kJ/mol changes one 8-fold at 300 °C. The methods share their entropies, whose error can be tenfold too, and isn't in the spread.", "200 °C": {"log10_of_the_rate_per_s": {"ωB97M-V": 10.3, "PBE0-D3(BJ)": 9.6, "r²SCAN-D4": 4.3, "ωB97M(2)": -8.5, "CCSD(T)": 3.2}, "spread_across_methods_in_powers_of_ten": 18.8, "in_ωB97M-V": {"set_by": "the products' parting", "ΔH_kJ_per_mol": 83, "log10_of_the_prefactor_of_exp(−ΔH/RT)_per_s": 19.5}}, "300 °C": {"log10_of_the_rate_per_s": {"ωB97M-V": 11.9, "PBE0-D3(BJ)": 11.3, "r²SCAN-D4": 6.9, "ωB97M(2)": -3.7, "CCSD(T)": 6.0}, "spread_across_methods_in_powers_of_ten": 15.6, "in_ωB97M-V": {"set_by": "the products' parting", "ΔH_kJ_per_mol": 82, "log10_of_the_prefactor_of_exp(−ΔH/RT)_per_s": 19.4}}, "400 °C": {"log10_of_the_rate_per_s": {"ωB97M-V": 13.0, "PBE0-D3(BJ)": 12.5, "r²SCAN-D4": 8.7, "ωB97M(2)": -0.3, "CCSD(T)": 8.0}, "spread_across_methods_in_powers_of_ten": 13.2, "in_ωB97M-V": {"set_by": "the products' parting", "ΔH_kJ_per_mol": 81, "log10_of_the_prefactor_of_exp(−ΔH/RT)_per_s": 19.3}}}, "species": [{"species": "CoCp(C2H4)(CO)", "name": "carbonyl(cyclopentadienyl)(ethylene)cobalt", "formula": "C8H9CoO", "spin": "singlet", "spins_tried": ["singlet", "triplet"], "starts_relaxed": {"by the learned potential": 66, "by DFT, until clearly higher": 4}, "in_PBE0-D3(BJ)": {"bonds_to_the_centre": [{"ligand": "Cp", "count": 1, "binds": "by 5 of its 5 possible donor atoms", "distances_Å": {"Co–C": [2.062, 2.066, 2.066, 2.091, 2.091]}, "sum_of_those_bonds'_orders": 1.1, "ligand's_intrinsic_charge_e": -0.4}, {"ligand": "C2H4", "count": 1, "binds": "by 2 of its 2 possible donor atoms", "distances_Å": {"Co–C": [1.991, 1.991]}, "sum_of_those_bonds'_orders": 1.05, "ligand's_intrinsic_charge_e": -0.24}, {"ligand": "CO", "count": 1, "distances_Å": {"Co–C": 1.72}, "bond_order": 0.97, "relaxed_force_constant_N_per_m": 337, "ligand's_intrinsic_charge_e": -0.12}], "angles_degrees": {"C–Co–C2H4": [93], "C–Co–Cp": [132], "C2H4–Co–Cp": [135]}, "centre's_charge_e": {"intrinsic": 0.77, "Bader": 0.64}, "dipole_moment_D": 1.68, "highest_filled_level_eV": -5.96, "orbital_gap_eV": 5.29, "zero_point_energy_kJ_per_mol": 389.5, "entropy_at_298_K_J_per_mol_K": 398, "strongest_harmonic_infrared_bands_[cm⁻¹,km/mol]": [[554, 40], [597, 35], [832, 60], [1230, 42], [2097, 905]], "atoms_Å": "Co 0.000 0.000 0.000; C 1.652 -0.283 1.251; C 0.568 -1.117 1.638; C 0.261 -1.996 0.565; C 1.112 -1.666 -0.507; C 1.975 -0.602 -0.081; H 2.108 0.488 1.852; H 0.062 -1.087 2.590; H -0.515 -2.745 0.557; H 1.116 -2.127 -1.482; H 2.735 -0.131 -0.683; C -1.038 1.416 0.939; C -1.885 0.372 0.522; H -0.719 1.475 1.974; H -1.051 2.369 0.426; H -2.557 0.514 -0.316; H -2.219 -0.374 1.235; C -0.192 0.766 -1.528; O -0.329 1.282 -2.539"}}, {"species": "CoCp(CO)", "name": "carbonyl(cyclopentadienyl)cobalt", "formula": "C6H5CoO", "spin": "triplet", "⟨S²⟩_in_ωB97M-V": 2.032, "spins_tried": ["singlet", "triplet"], "electronic_energies_of_other_low_spins_over_this_one_kJ_per_mol": {"broken-symmetry singlet (a mixture of spins, with ⟨S²⟩ = 0.99 in ωB97M-V)": {"ωB97M-V": 54.7, "PBE0-D3(BJ)": 51.3, "r²SCAN-D4": 46.6, "ωB97M(2)": 26.5}}, "starts_relaxed": {"by the learned potential": 46, "by DFT, until clearly higher": 2}, "in_PBE0-D3(BJ)": {"bonds_to_the_centre": [{"ligand": "Cp", "count": 1, "binds": "by 5 of its 5 possible donor atoms", "distances_Å": {"Co–C": [2.099, 2.143, 2.143, 2.21, 2.21]}, "sum_of_those_bonds'_orders": 0.86, "ligand's_intrinsic_charge_e": -0.66}, {"ligand": "CO", "count": 1, "distances_Å": {"Co–C": 1.77}, "bond_order": 0.97, "relaxed_force_constant_N_per_m": 302, "ligand's_intrinsic_charge_e": -0.18}], "angles_degrees": {"C–Co–Cp": [139]}, "centre's_charge_e": {"intrinsic": 0.84, "Bader": 0.7}, "centre's_intrinsic_spin_population": 1.93, "dipole_moment_D": 1.11, "highest_filled_level_eV": -6.14, "orbital_gap_eV": 4.41, "zero_point_energy_kJ_per_mol": 241.5, "entropy_at_298_K_J_per_mol_K": 366, "strongest_harmonic_infrared_bands_[cm⁻¹,km/mol]": [[529, 24], [806, 78], [815, 26], [1028, 41], [2118, 1135]], "atoms_Å": "Co 0.000 0.000 0.000; C -2.056 0.420 0.051; C -1.774 -0.519 1.085; C -1.314 -1.710 0.483; C -1.310 -1.521 -0.924; C -1.768 -0.213 -1.192; H -2.470 1.408 0.183; H -1.896 -0.351 2.144; H -1.008 -2.604 1.003; H -1.001 -2.246 -1.661; H -1.885 0.229 -2.170; C 1.683 -0.542 -0.069; O 2.734 -0.984 -0.126"}}, {"species": "C2H4", "name": "ethylene", "formula": "C2H4", "smiles": "C=C", "spin": "singlet"}], "notes_on_the_results": {"doubts": ["ωB97M-V's reaction energy is 65 kJ/mol below CCSD(T)'s 158 (both electronic), so the main value is unsure.", "The reaction energy by ωB97M(2) lies 116 kJ/mol outside the range of ωB97M-V, PBE0-D3(BJ) and r²SCAN-D4. Either side may be wrong, as where one determinant describes a species badly.", "CCSD(T) is unsure for CoCp(C2H4)(CO), whose T1 diagnostic is 0.043.", "CCSD(T) is unsure for CoCp(CO), whose T1 diagnostic is 0.040."]}, "run_times": ["search over shapes, conformers and spins, with the learned potential OrbMol-v2, 3 runs (6 to 19 atoms): 14 to 360 s each on 4 vCPUs (AMD EPYC).", "PBE0-D3(BJ) relaxations and vibrations, in our DFT code, 2 runs (13 to 19 atoms): 352 to 1,223 s each on 8 vCPUs (AMD EPYC).", "single points in four functionals, with PBE0's charges and bond orders, in our DFT code, 3 runs (13 to 19 atoms): 175 to 866 s each on 8 vCPUs (AMD EPYC).", "PBE0-D3(BJ) relaxations and vibrations, in our DFT code (6 atoms): 10 s on 4 vCPUs (AMD EPYC).", "single points in four functionals, with PBE0's charges and bond orders, in our DFT code (6 atoms): 17 s on 4 vCPUs (AMD EPYC).", "CCSD(T) in a triple-zeta basis, and MP2 in a quadruple-zeta one, in our DFT code, 2 runs (13 to 19 atoms): 749 to 854 s each on 32 vCPUs (AMD EPYC).", "CCSD(T) in a triple-zeta basis, and MP2 in a quadruple-zeta one, in our DFT code, in which at least one calculation stopped for want of memory (13 atoms): 316 s on 16 vCPUs (AMD EPYC).", "CCSD(T) in a triple-zeta basis, and MP2 in a quadruple-zeta one, in our DFT code (6 atoms): 5 s on 4 vCPUs (AMD EPYC).", "PBE0-D3(BJ) single points of the two unrelaxed fragments, in our DFT code (13 atoms): 18 s on 4 vCPUs (AMD EPYC)."]}